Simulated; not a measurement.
{"formula": "Ba4NbAs4", "space_group": "P4_2/nmc", "property": "orbital make-up of the electronic states", "method": {"name": "r²SCAN+rVV10, with Löwdin's projections of the states", "program": "our DFT code", "known_error": "In our tests on 61 crystals, our DFT code and VASP agreed within 0.05 eV on a centre and 1 point on a share nine times in ten, but another choice of orbitals often changes a share by 10 to 60% of itself, and typically moves a centre by 0.1 eV, or by 0.3 for an early metal's d and 0.7 for a metal's p."}, "notes": ["Our DFT code projects the states on free atoms' orbitals, made orthogonal by Löwdin's method, and our own script averages over energy, so counts and shares are approximate.", "A shell's centre is the mean energy of the middle 80% of its filled states, over all its element's atoms, and its marks are the means around their 10% and 90% points. Its count includes its share of the bonds, so a formally empty shell has one too.", "Energies are from the Fermi level, and states are counted down to −17 eV. A shell may have gaps between its marks, so its centre is a mean and needn't be a level. Weight in a distant band can pull a mark far out, and the centre too.", "Densities of states are of both spins, and are converged to about 5%, except beside narrow peaks and in dips. Those at the Fermi level are averaged over about 0.1 eV, so beside a steep edge they take in its tail.", "The rest of the states lies in shells that aren't named, such as most elements' outer s, or in no orbital, as between the atoms. Most metals' empty p shells aren't projected on, so their neighbours' counts and shares take in part of that weight.", "The empty d shell of Ba is projected on for the shares, and not for the counts.", "The d shell of Ba is wide enough to take in part of the neighbours' states, so its weight at the Fermi level can be too high.", "These states are calculated without spin–orbit coupling, which would split Ba 5p."], "caution": "The crystal's structure or ground state is in some doubt; see the notes after the results.", "values": {"filled_shells": {"Ba 5p": {"electrons_per_atom": 6.0, "centre_eV": -14.27, "lower_mark_eV": -14.5, "upper_mark_eV": -13.8}, "Nb 4d": {"electrons_per_atom": 4.3, "centre_eV": null, "lower_mark_eV": null, "upper_mark_eV": -2.1}, "As 4s": {"electrons_per_atom": 1.7, "centre_eV": -10.61, "lower_mark_eV": -11.4, "upper_mark_eV": -10.1}, "As 4p": {"electrons_per_atom": 4.5, "centre_eV": -2.61, "lower_mark_eV": -3.6, "upper_mark_eV": -1.6}}, "states_at_the_fermi_level_per_eV_per_atom": 0.39, "mean_states_per_eV_per_atom_in_ranges_from_the_fermi_level": {"−1.5 to 0 eV": 0.12, "−0.3 to 0 eV": 0.35, "0 to 0.3 eV": 0.67, "0 to 1.5 eV": 0.82}, "shares_at_the_fermi_level_percent": {"Ba 5d": 61, "Nb 4d": 21, "As 4p": 11, "As 4s": 1, "the rest": 6}, "states_at_the_fermi_level_per_eV_per_atom_of_its_element": {"Ba 5d": 0.53, "Nb 4d": 0.73, "As 4s": 0.01, "As 4p": 0.094}}, "structure": {"origin_choice": 2, "cell": {"a": 9.441, "c": 6.908}, "sites": [["Ba", "8g", 0.25, 0.0281, 0.5712], ["Nb", "2a", 0.75, 0.25, 0.75], ["As", "8g", 0.25, 0.529, 0.0506]], "relaxed_in": "r²SCAN+rVV10", "starting_structure": "a calculated one from the Alexandria database"}, "ground_state": {"method": "r²SCAN+rVV10", "program": "our DFT code", "energy_above_hull_meV_per_atom": 74, "magnetic_order": "ferromagnetic"}, "notes_on_the_results": {"notes": ["Part of Nb 4d lies far down, among the s bands, which pull its lower mark down to −7.1 eV, and can pull its centre too, which comes out at −3.18 eV, so neither is given as a value.", "Within 1.5 eV of the Fermi level the density of states, per eV and atom and averaged over about 0.1 eV, is highest (1.27) at +0.70 eV. It stays above half of that from +0.08 to +1.08 eV. Unaveraged, it is under 0.002, as in a gap or a very light band, from about −1.24 to −0.44 eV.", "The remaining notes are on the crystal's structure and ground state.", "DFT often gives a metal weak moments that the real one lacks, so this one's may not be real."]}, "run_times": {"this_property": ["Our DFT code, r²SCAN+rVV10 single point with density of states, 2 runs (18 atoms, 80 k-points, 490-point k-mesh for the density of states, spin-polarised): 2.6 to 3.1 min each on 16 vCPUs (Intel Xeon).", "Of these, the runs added for the analysis of the shells (methods run: r²SCAN+rVV10) used 42 vCPU-minutes.", "Of these, the runs added for the analysis of the Fermi level (methods run: r²SCAN+rVV10) used 50 vCPU-minutes.", "A calculation may also rest on runs that weren't added for it."]}}